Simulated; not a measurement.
{"formula": "CsBeF3", "space_group": "Pnma", "property": "band gap under pressure", "method": {"name": "r²SCAN, from cells of slightly less and more volume with the shape and atoms relaxed, at 0 K", "program": "dft", "known_error": "In our tests of r²SCAN on nine mostly stiff crystals without moments, the gap's dE/d ln V was on average 1.0 eV from the measured one and its dE/dP 7 meV per GPa, though a soft crystal's error per GPa can be many times that."}, "notes": ["The remaining notes are on the crystal's structure and ground state.", "The gap of a halide in r²SCAN is typically 25 to 35% too narrow, by our tests."], "caution": "Some of these results are doubtful; see the notes after them.", "values": {"gap_slope_with_pressure_meV_per_GPa": 259, "gap_slope_with_log_volume_eV": -4.71, "least_direct_gap_slope_with_log_volume_eV": -5.36, "hydrostatic_bulk_modulus_GPa": 18.2}, "structure": {"cell": {"a": 4.823, "b": 6.047, "c": 12.523}, "sites": [["Cs", "4c", 0.2336, 0.25, 0.105], ["Be", "4c", 0.3192, 0.25, 0.8203], ["F", "4c", 0.1411, 0.25, 0.7135], ["F", "8d", 0.2366, 0.5392, 0.382]], "relaxed_in": "r²SCAN", "starting_structure": "a measured one from the Crystallography Open Database"}, "ground_state": {"method": "r²SCAN", "program": "dft", "energy_above_hull_meV_per_atom": 0, "band_gap_eV": 7.66, "magnetic_order": "none"}, "notes_on_the_results": {"notes": ["With 2% less and more volume (steps of 0.02 in ln V), and the shape and atoms relaxed, the pressure changes by +0.38 and −0.35 GPa, which is a bulk modulus of 18.2 GPa. Each 1% of volume changes a by 0.16%, b by 0.20% and c by 0.64%.", "The r²SCAN gap changes by +95 meV when squeezed and by −94 meV when stretched, so dE/d ln V is −4.71 eV and dE/dP is 258.8 meV per GPa.", "The least direct gap changes by +109 meV when squeezed and by −106 meV when stretched, so its dE/d ln V is −5.36 eV and its dE/dP is 294.8 meV per GPa.", "Its elastic constants didn't settle whether the structure is mechanically stable, and these results are for it with its symmetry kept."]}, "run_times": {"this_property": ["r²SCAN relaxation in a fixed cell, 6 runs (20 atoms, 96 k-points): from 10 s (1 step) to 16 s (3 steps) on 16 vCPUs (AMD EPYC), summing to 81 s.", "r²SCAN single point with band energies, 3 runs (20 atoms, 24 k-points): from 16 s (bands at 26 k-points) to 17 s (bands at 25 k-points) on 4 vCPUs (AMD EPYC), summing to 49 s.", "Together these used 25 vCPU-minutes."]}}